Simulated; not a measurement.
{"formula": "CuS", "space_group": "P6_3/mmc", "property": "relaxed structure and formation energy", "method": {"name": "r²SCAN", "program": "dft", "known_error": "On compounds other than oxides and halides in our tests, it missed measured formation enthalpies by 0.06 eV per atom and volumes by 1.6% on average. Its competing phases and elements may have used any of our builds. Put on one zero, their energies agreed within 0.13 meV per atom in nine of ten, but about one magnetic run in fifty ended in another state."}, "notes": ["A learned potential took the relaxation's first steps, and DFT finished it. No distortion of lower symmetry was looked for, except any that an order of spins or orbitals brings, so the crystal may be unstable against one.", "The hull is built from a list of measured and predicted phases of these elements, in the same method. Most of those were relaxed by a learned potential and then loosely by DFT, which in a few left the potential's cell as it was.", "In our tests the cohesive energies of 22 transition metals missed by 0.4 eV per atom on average, and a compound carries its elements' errors in proportion.", "The states at the Fermi level are averaged over about 0.1 eV.", "A label such as Cu1 counts that element's sites, in the structure's order.", "The formation energy is relative to fcc Cu and orthorhombic S₈.", "A real form can lie above another if it is made at high pressure or temperature. DFT can also misrank two forms, as r²SCAN puts rutile above anatase, and hcp Co above bcc."], "structure": {"cell": {"a": 3.771, "c": 16.34}, "sites": [["Cu", "2c", "1/3", "2/3", 0.25], ["Cu", "4f", "1/3", "2/3", 0.6071], ["S", "2d", "1/3", "2/3", 0.75], ["S", "4e", 0, 0, 0.0643]], "relaxed_in": "r²SCAN", "before_relaxation": {"source": "a measured one from the Crystallography Open Database", "space_group": "P6_3/mmc", "cell": {"a": 3.796, "c": 16.382}, "sites": [["Cu", "2c", "1/3", "2/3", 0.25], ["Cu", "4f", "1/3", "2/3", 0.6072], ["S", "2d", "1/3", "2/3", 0.75], ["S", "4e", 0, 0, 0.0637]]}}, "values": {"formation_energy_eV_per_atom": -0.285, "energy_above_hull_meV_per_atom": 8, "cohesive_energy_eV_per_atom": 3.71, "band_gap_eV": 0.0, "states_at_fermi_level_per_eV_per_atom": 0.28, "unenhanced_sommerfeld_coefficient_mJ_per_K2_per_mol_of_atoms": 0.66, "density_g_per_cm3": 4.73, "volume_Å3_per_atom": 16.77, "magnetic_order": "none", "dimensions_of_bonding": 3, "is_polar": false, "nearest_neighbours_Å": {"S–S": 2.1, "Cu–S": 2.18}, "neighbours": {"Cu1": "3 S at 2.18 Å [CuS₃ trigonal plane]", "Cu2": "4 S (3 at 2.29 and 1 at 2.33 Å) [CuS₄ tetrahedron]", "S1": "5 Cu (3 at 2.18 and 2 at 2.33 Å)", "S2": "1 S at 2.10 Å and 3 Cu at 2.29 Å"}, "shortest_distances_of_other_pairs_Å": {"Cu–Cu": 3.19}, "lowest_mixture_of_other_formulas": [{"formula": "Cu9S8", "space_group": "R3m", "share_of_atoms": 0.85, "formation_energy_eV_per_atom": -0.272, "structure_is_by_analogy": true}, {"formula": "CuS2", "space_group": "Pnnm", "share_of_atoms": 0.15, "formation_energy_eV_per_atom": -0.187, "structure_is_from": "the Materials Project"}], "energy_above_that_mixture_meV_per_atom": -26}, "measured": ["Measured at an unlisted temperature: a = 3.796 Å and c = 16.382 Å (Ohmasa et al., Mineralogical Journal, 1977; COD 9009723). The relaxed volume is 1.6% smaller. In the measured cell, the relaxed fractional coordinates put every atom within 0.01 Å of its measured place.", "The measured enthalpy of formation is −0.28 eV per atom, at 298 K, taken here to be of the form with space group P6_3/mmc (quoted by Stevanović et al., Physical Review B, 2012).", "The measured hardness is 1.26 GPa, a Vickers hardness under 0.98 N, ranging to 1.35 GPa, by indentation (quoted on the web site msaweb.org).", "The measured heat capacity is 23.9 J/(K·mol of atoms), at 298 K (quoted by the CRC Handbook of Chemistry and Physics, 2000).", "The measured standard entropy is 33.7 J/(K·mol of atoms), at 298 K (assessed by Robie and Hemingway, U.S. Geological Survey Bulletin 2131, 1995).", "The measured linear thermal expansion is 15 × 10⁻⁶/K, along c, from 300 to 700 K, by x-ray diffraction, on a powder (Fjellvåg et al., Zeitschrift für Kristallographie, 1988). Expansion usually quickens as a crystal warms, so a value that takes in higher temperatures tends to lie above the one at 300 K.", "The measured linear thermal expansion is 12 × 10⁻⁶/K, in the basal plane, from 300 to 700 K, by x-ray diffraction, on a powder (Fjellvåg et al., Zeitschrift für Kristallographie, 1988). Expansion usually quickens as a crystal warms, so a value that takes in higher temperatures tends to lie above the one at 300 K.", "The measured highest zone-centre phonon that isn't an LO mode is about 475 cm⁻¹, from oscillations in transient reflectivity, on a single crystal (Bykov et al., Laser & Photonics Reviews, 2021).", "A measured enthalpy of formation is usually for about 298 K, and from the elements in their standard states. It includes zero-point motion and the heat that the compound and its elements take up from 0 K, which a calculated formation energy leaves out.", "Measured: cohesive energy 668 kJ/mol, or 3.46 eV per atom (heats of formation).", "Measured: cohesive energy 670.2 kJ/mol (298.15 K, atomisation enthalpy at 298 K).", "Measured: density 4.6 g/cm³ (288 to 298 K).", "Measured: density 4.68 g/cm³ (covellite, specific gravity).", "Measured: density 4.6 g/cm³ (hexagonal, 298 K).", "Measured: formation enthalpy -53 kJ/mol (hexagonal).", "Measured: formation enthalpy -53.1 kJ/mol (covellite, 298.15 K).", "Measured: volume 16.96 Å³/atom (295 K, diffraction).", "Measured: volume 16.82 Å³/atom (55 K, diffraction)."], "notes_on_the_results": {"notes": ["Through its 3 S, Cu1 shares corners with 12 Cu (Cu–S–Cu 90 to 120°). Through its 4 S, Cu2 shares corners with 10 Cu (Cu–S–Cu 90 to 180°).", "The crystal lies 8 meV per atom above another structure of this formula, one from our own calculations in space group R-3m. That structure has a formation energy of −0.293 eV per atom and 17.0 Å³ per atom, and is listed with 12 atoms in its primitive cell. On its own mesh of k-points, that structure's gap is zero in r²SCAN.", "The relaxed crystal is itself among the listed phases, one from the Materials Project, and the Materials Project or the COD lists a sample in its space group.", "No lower state came from starting with parallel spins.", "Its electrons could fill whole bands, but these overlap the next by at least 1.73 eV."]}, "run_times": {"relaxation_and_ground_state": ["r²SCAN single point, 5 runs (12 atoms): from 7 s (300 k-points, light settings) to 15 s (72 k-points, spin-polarised) on 4 vCPUs (AMD EPYC), summing to 56 s.", "r²SCAN relaxation (12 atoms, 300 k-points, 4 steps): 5 s on 16 vCPUs (AMD EPYC).", "r²SCAN single point with band energies (12 atoms, 363 k-points, bands at 114 k-points): 10 s on 16 vCPUs (AMD EPYC).", "Together these used 7.7 vCPU-minutes."]}}